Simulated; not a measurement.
{"formula": "Pb2CdBr6", "space_group": "P-3", "property": "orbital make-up of the electronic states", "method": {"name": "r²SCAN+rVV10, with Löwdin's projections of the states", "program": "our DFT code", "known_error": "In our tests on 61 crystals, our DFT code and VASP agreed within 0.05 eV on a centre and 1 point on a share nine times in ten, but another choice of orbitals often changes a share by 10 to 60% of itself, and typically moves a centre by 0.1 eV, or by 0.3 for an early metal's d and 0.7 for a metal's p."}, "notes": ["Our DFT code projects the states on free atoms' orbitals, made orthogonal by Löwdin's method, and our own script averages over energy, so counts and shares are approximate.", "A shell's centre is the mean energy of the middle 80% of its filled states, over all its element's atoms, and its marks are the means around their 10% and 90% points. Its count includes its share of the bonds, so a formally empty shell has one too.", "In our tests against measurement (in arXiv:1505.05245 and arXiv:2007.11150), r²SCAN put the d states of Zn and Cd 1.6 to 3.2 eV too high.", "Energies are from the valence-band top, and states are counted down to −17 eV. A shell may have gaps between its marks, so its centre is a mean and needn't be a level. Weight in a distant band can pull a mark far out, and the centre too.", "The shares of the highest filled and the lowest empty state are means over any states that are degenerate with them. Those within 0.3 eV can differ, since a flatter band nearby can outweigh that state.", "The rest of the states lies in shells that aren't named, such as most elements' outer s, or in no orbital, as between the atoms. Most metals' empty p shells aren't projected on, so their neighbours' counts and shares take in part of that weight.", "These states are calculated without spin–orbit coupling, which would split Br 4p and Pb 6p.", "The remaining notes are on the crystal's structure and ground state.", "Without spin–orbit coupling, the gap in r²SCAN+rVV10 of a halide of Tl or Pb is typically about 10% too narrow.", "With spin–orbit coupling a gap in r²SCAN+rVV10 is usually too narrow, so it needn't be nearer the real one than the gap without."], "caution": "The crystal's structure or ground state is in some doubt; see the notes after the results.", "structure": {"cell": {"a": 7.454, "c": 5.845}, "sites": [["Pb", "2d", "1/3", "2/3", 0.0929], ["Cd", "1a", 0, 0, 0], ["Br", "6g", 0.0723, 0.3475, 0.7465]], "relaxed_in": "r²SCAN+rVV10", "starting_structure": "a calculated one, made by putting other elements into a structure from the Materials Project or the Crystallography Open Database and relaxing it with the learned potential PET-OMat"}, "values": {"filled_shells": {"Pb 6s": {"electrons_per_atom": 2.0, "centre_eV": -6.41, "lower_mark_eV": -7.6, "upper_mark_eV": -0.8}, "Pb 6p": {"electrons_per_atom": 1.4, "centre_eV": null, "lower_mark_eV": null, "upper_mark_eV": -1.3}, "Cd 4d": {"electrons_per_atom": 10.0, "centre_eV": -7.33, "lower_mark_eV": -7.4, "upper_mark_eV": -7.1}, "Br 4p": {"electrons_per_atom": 5.5, "centre_eV": -1.59, "lower_mark_eV": -3.4, "upper_mark_eV": -0.4}}, "shares_within_0.3_eV_of_the_valence_band_top_percent": {"Br 4p": 86, "Pb 6s": 11, "Pb 6p": 1, "Cd 4d": 1, "the rest": 1}, "shares_within_0.3_eV_of_the_conduction_band_bottom_percent": {"Pb 6p": 54, "Br 4p": 15, "Pb 6s": 1, "the rest": 30}, "shares_of_the_highest_filled_state_percent": {"Br 4p": 83, "Pb 6s": 13, "Pb 6p": 2, "the rest": 1}, "shares_of_the_lowest_empty_state_percent": {"Pb 6p": 58, "Br 4p": 13, "Pb 6s": 1, "the rest": 27}}, "ground_state": {"method": "r²SCAN+rVV10", "program": "our DFT code", "energy_above_hull_meV_per_atom": 28, "magnetic_order": "none"}, "notes_on_the_results": {"notes": ["Part of Pb 6p lies far down, among the s bands, which pull its lower mark down to −14.0 eV, and can pull its centre too, which comes out at −3.61 eV, so neither is given as a value.", "The remaining notes are on the crystal's structure and ground state.", "The crystal's relaxation moved far from the starting structure."]}, "run_times": {"this_property": ["Our DFT code, r²SCAN+rVV10 single point with density of states (9 atoms, 80 k-points, 810-point k-mesh for the density of states): 12 s on 16 vCPUs (AMD EPYC)."]}}